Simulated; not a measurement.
{"fragment": "MoI4", "formula": "MoI4", "covered_by": "I*, 7 in the cell, or 5.6 a nm²", "face": "tetragonal MoSi₂(112)", "about": "Part of a network of reactions for the thermal atomic layer deposition of MoSi2 on itself. The slab was cut from the crystal at rev-vdW-DF2's lattice (a = 3.215, c = 7.867 Å), and is 8.3 Å thick, with its lowest 57% of atoms held and Si outermost. In rev-vdW-DF2 it had the lowest surface energy of 19 endings of 9 low-index faces that aren't polar, each in its smallest cell, at chemical potentials midway between those of the film's equilibria with its two neighbouring solids. In rev-vdW-DF2's tests of this slab with Cl, CO and an adatom, a finer k-mesh than the energies' moved an energy of adsorption by up to 0.02 eV (1.8%), a wider cell (where the site was the same) by 0.03 eV (2.3%), and more held layers by 0.09 eV (7.4%), where the percentages are of those energies' mean size. Its outer atoms shift off their symmetric places, in patterns that lie within 0.02 eV a cell of one another. The film is taken to be this form of the crystal, though it may grow in another, or be amorphous.", "method": "Plane-wave PAW DFT in our DFT code. rev-vdW-DF2 made the structures and vibrations, from starts that learned potentials proposed, and r²SCAN+rVV10, optB88-vdW and RPBE are single points on those structures. optB88-vdW is close kin to rev-vdW-DF2, so their agreement shows little. RPBE has no dispersion, so it binds large fragments too weakly, to the slab and to each other. A star marks what is adsorbed. Energies are electronic, with no zero-point energy unless they say so. PET-MAD ran with D3 dispersion. The slab is Mo24Si60, with its lowest 48 atoms held, in a cell of 1.24 nm² by 30 Å, with a dipole correction. Its k-mesh is 2×2 shifted for structures and 3×3 for energies, which are extrapolated from a Gaussian smearing of 0.2 eV. Each energy had a search for lower electronic states. rev-vdW-DF2's also tested for a magnet, and the other methods have spin only where it found one. In a bond or a structure the slab's atoms are marked (s) and the layer's (l), and z is from the slab's highest atom under the layer alone. Atoms count as bonded within 1.22 times the sum of their covalent radii plus 0.1 Å, and hollows of different stacking aren't told apart. Wavenumbers are with the slab held still, so by the reduced mass the stretch of a bond to one of its atoms is too low, by up to about half where that atom is much the lighter. The layer is held still too, so the stretch of a heavy atom's bond to one of its light atoms can be several times too low. The layer's copies are spectators, and whatever the equation names is added to them. Every structure has that same count, which stay whole on the slab but are arranged anew, and its energy is taken against the layer alone, as its own search arranged it, which needn't be the lowest way. What is added can squeeze the spectators into the rest of a small cell, which can cost more than on a wide face at this coverage. Only a metal atom that is added, bare or in a complex, may bond to spectators, and not if one of its ligands is their like. Any other bond to one counts as another species, and so as another step. Whether such a layer would form, or last at a process's temperature, isn't tested here.", "the_layer_alone_in_rev-vdW-DF2": {"copies_by_their_bonds": {"I to 1 Si": 6, "I to 1 Mo and 2 Si": 1}, "it_rebuilds_the_face": "It moves atoms of the slab by up to about 1.0 Å."}, "known_errors": ["Against 9 binding energies of H, O and small molecules on Ru, Rh and Ir, derived from measurements, the mean absolute error was 0.33 eV (29% of the mean size) in rev-vdW-DF2, 0.49 (43%) in r²SCAN+rVV10, 0.33 (29%) in optB88-vdW and 0.29 (25%) in RPBE. In rev-vdW-DF2, all of them were too strong. RPBE's error is mostly that of NH₃ and two alkanes, which it binds too weakly or not at all. In rev-vdW-DF2, 7 differences between them of over 0.2 eV (0.61 on average) were 25% off, and 100% had the right sign. So rev-vdW-DF2 missed our pass mark (0.2 eV and 25%, with differences under 50% off and 85% right in sign). Trends between faces are barely tested. No measured case had a halogen, a precursor or a large ligand, or was on Mo or a compound.", "In all 26 whole reactions that were checked against tabulated enthalpies (of metal halides, carbonyls and RuO₄), all four methods put the way from the gaseous precursor to the film too far uphill, by a mean 1.6 to 1.9 eV a molecule (47% to 57% of the mean size). Their spread doesn't show this error, and how it's shared among the steps is unknown.", "That check is of clean faces. Among spectators only two values were checked, water's binding among O on Ru and CO's barrier to burning among O on Rh (with 0.44 of a layer, against the measured 0.5), and the mean absolute error was 0.18 eV (20% of the mean size) in rev-vdW-DF2, 0.33 (37%) in r²SCAN+rVV10, 0.18 (21%) in optB88-vdW and 0.27 (30%) in RPBE. These are too few for a pass.", "A lower arrangement may exist. A fragment that is no step's reactant has seldom had such a start.", "Of 161 random states and tops on covered faces, a search twice as long from another seed found one lower by over 0.1 eV for 29 (18%), by 1.12 eV at most, and only a higher one for 25. It found one for 1 of the 2 that had none.", "In 14 random cases with no spin in the narrower cells, VASP's r²SCAN+rVV10 gave the saddles' heights over their two ends within 0.008 eV of this program's on average (1.0% of their mean size), and 0.04 eV at worst."], "search": "The learned potential PET-MAD relaxed 112 starts, and then 64 changes to the lowest. The starts brought the free molecule down onto the layer or into a hole in it, or took its poses from the clean face, so a lower form may lie behind a barrier. Some were set aside, as it bonded to a spectator (23 starts); two spectators came within bonding distance (12 starts); one of the slab's atoms left its site (11 starts); a spectator rose out of contact with the slab (11 starts). Another learned potential relaxed the lowest again. DFT relaxed 6 of the proposed structures.", "reaction": "MoI4(g) → MoI4*", "its_energy_eV": {"covered": {"rev-vdW-DF2": -0.53, "r²SCAN+rVV10": -0.59, "optB88-vdW": -0.71, "RPBE": 0.38, "range": "1.09 eV, 197% of their mean size (0.18 eV without RPBE)", "signs": "differ, but only by RPBE's"}, "clean": {"rev-vdW-DF2": -3.43, "r²SCAN+rVV10": -3.49, "optB88-vdW": -3.39, "RPBE": -1.66}}, "rise_from_the_clean_face_eV": {"rev-vdW-DF2": 2.91, "r²SCAN+rVV10": 2.9, "optB88-vdW": 2.68, "RPBE": 2.04, "range": "0.87 eV, 33% of their mean size (0.23 eV without RPBE)", "signs": "agree"}, "in_rev-vdW-DF2": {"bonded": "it lies clear of the slab", "bonded_on_the_clean_face": "Mo to 1 Mo and 2 Si; I to 1 Si (×4)", "bonds_to_the_slab_Å": "none, and the nearest contact is 5.29 Å", "own_bonds_Å": {"Mo1–I2": 2.58, "Mo1–I3": 2.57, "Mo1–I4": 2.58, "Mo1–I5": 2.58}, "bader_charge_e": 0.05, "bader_charges_e": {"Mo1": 1.08, "I2": -0.26, "I3": -0.25, "I4": -0.25, "I5": -0.27}, "work_function_eV": {"the_layer_alone": 5.22, "with_it": 5.07}, "moment_of_the_cell_μB": 1.9, "wavenumbers_cm-1": "7 9 13 15 18 24 45 45 51 53 53 162 255 256 262", "to_the_nearest_spectators_Å": ["I3–I(l) 3.93", "I2–I(l) 4.06", "I4–I(l) 4.23"], "structure_Å": "Mo1 0.00 0.00 5.87; I2 0.94 -2.30 5.17; I3 -2.47 0.07 5.16; I4 1.21 1.87 4.59; I5 0.23 0.34 8.41; I(l) -5.08 -0.33 2.25; I(l) 3.33 -0.74 2.28; I(l) -2.09 3.17 2.28"}, "notes": ["MoI4* is bound differently on the clean face (Mo to 1 Mo and 2 Si; I to 1 Si (×4)), so the two faces' values are of unlike states."], "doubts": ["Some of these results are doubtful; see the notes after them."], "notes_on_the_results": {"doubts": ["MoI4*, with the layer, moves an atom of the slab by about 0.99 Å, so it doesn't simply lie on the face as that was cut.", "In rev-vdW-DF2 1 of 6 starts of MoI4* didn't stay as they were. The lowest of those moved an atom of the surface by 1.8 Å, 0.83 eV above the given state.", "In rev-vdW-DF2 2 of 5 starts of MoI4* on the clean face didn't stay as they were. The lowest of those became MoI2* + 2 I*, 1.99 eV below the given state, which may be short-lived.", "On PET-MAD 25 of 112 starts of MoI4* on the clean face broke up, so it may split as it lands. Its state is only the lowest that stayed whole."]}, "run_times": ["a search for a fragment's layers with the learned potential PET-MAD (102 atoms): 2,400 s on 16 vCPUs (AMD EPYC).", "anneals by molecular dynamics, and relaxations with a learned potential, and not DFT (91 atoms): 99 s on one shared H100.", "relaxations with a learned potential, and not DFT, 2 runs (91 to 96 atoms): 2 to 3 s each on one shared H100.", "rev-vdW-DF2 relaxation of a slab in our DFT code, 11 runs (91 to 96 atoms): 82 to 351 s each on 16 vCPUs (AMD EPYC, Intel Xeon).", "rev-vdW-DF2 single point on a slab in our DFT code, with a search for lower electronic states, 4 runs (91 to 96 atoms): 71 to 732 s each on 16 vCPUs (AMD EPYC, Intel Xeon).", "a search for a fragment's poses with the learned potential PET-MAD (89 atoms): 1,385 s on 16 vCPUs (AMD EPYC).", "a search for a fragment's poses among spectators with the learned potential PET-MAD (96 atoms): 1,388 s on 16 vCPUs (Intel Xeon).", "r²SCAN+rVV10 single point on a slab in our DFT code, with a search for lower electronic states, 2 runs (91 to 96 atoms): 212 to 1,169 s each on 16 vCPUs (Intel Xeon).", "optB88-vdW single point on a slab in our DFT code, with a search for lower electronic states, 2 runs (91 to 96 atoms): 146 to 275 s each on 16 vCPUs (AMD EPYC, Intel Xeon).", "RPBE single point on a slab in our DFT code, with a search for lower electronic states, 2 runs (91 to 96 atoms): 129 to 192 s each on 16 vCPUs (AMD EPYC, Intel Xeon).", "rev-vdW-DF2 force constants of an adsorbate by finite differences in our DFT code (96 atoms): 1,015 s on 16 vCPUs (AMD EPYC)."]}